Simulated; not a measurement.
{"formula": "BiSb", "space_group": "R3m", "property": "optical response and colour of a metal", "method": {"name": "r²SCAN+rVV10", "program": "dft", "known_error": "In our tests on 21 metals, its reflectance near 633 nm missed the measured one by 4 percentage points in the median, but by 19 to 28 in copper, TiN and AuAl₂, and in an earlier test by 38 in VN."}, "notes": ["The spectrum is that of independent particles, without local fields or spin–orbit coupling. The free electrons' damping isn't calculated, but taken as 0.1 eV. The transitions between bands are smeared by 0.1 eV, and their lifetimes, which would smooth peaks and dips, are left out.", "A reflectance is a flat surface's at normal incidence, and the colour is that of its mirror reflection in daylight. They and ε are means over polarisations. The film is free-standing and has that mean ε, and the sunlight is AM1.5G. The sphere is far smaller than the wavelength, and a value for a range is a mean over photon energy.", "Local fields would change ε most for light polarised perpendicular to its layers."], "caution": "Some of these results are doubtful; see the notes after them.", "values": {"unscreened_plasma_energy_of_free_electrons_eV": null, "polarisation_of_plasmon_and_onset": "none, as they are those of the mean ε", "lowest_plasmon_eV": null, "interband_onset_eV": null, "reflectance_percent": {"450 nm": 80, "550 nm": 78, "633 nm": 74, "650 nm": 73}, "permittivity_at_633_nm": {"ε1": -15, "ε2": 55}, "interband_ε2": {"0.5 eV": 86, "0.75 eV": 85, "1 eV": 73, "1.25 eV": 68, "1.5 eV": 61, "2 eV": 54, "3 eV": 9.5, "5 eV": 3.5}, "plasmonic_quality_−ε1/ε2_at_633_nm": 0.28, "colour_CIELAB": {"L*": 91, "a*": -2, "b*": -2, "C*": 2}, "sunlight_absorbed_by_an_opaque_piece_percent": 27, "daylight_through_a_10_nm_film_percent": 8, "width_of_hyperbolic_range_eV": 0.0, "absorption_of_a_small_sphere_in_water_um2_per_um3": {"400 to 700 nm": 6.5, "700 to 1350 nm": 2.0}, "mean_interband_ε2_from_800_to_2500_nm": 76}, "structure": {"cell": {"a": 4.436, "c": 11.683}, "sites": [["Bi", "3a", 0, 0, 0], ["Sb", "3a", 0, 0, 0.4667]], "relaxed_in": "r²SCAN+rVV10", "starting_structure": "a calculated one from the Materials Project"}, "ground_state": {"method": "r²SCAN+rVV10", "program": "dft", "energy_above_hull_meV_per_atom": 0, "magnetic_order": "none"}, "notes_on_the_results": {"notes": ["In this method it is a semimetal, whose few free carriers depend on how the Fermi level is smeared. Their plasma energy comes out about 0.3 eV (0.3 across c and 0.4 along c), which is too rough to count as a value, and the plasmon gets none either.", "Up to 8 eV, the mean ε₂ of the transitions between bands has local peaks of 100 at 0.6 eV, 6.4 at 5.6 eV and 4.2 at 7.1 eV. It is already over 1 at 0.3 eV, the lowest energy that is looked at, so no onset is given.", "At 633 nm, by axis, ε is −26 + 47i across c and 6.3 + 71i along c. Depending on the polarisation, it reflects 76% across c and 71% along c, a contrast of 5 points.", "Between 0.5 and 5 eV, a small sphere of it in water absorbs with its most prominent peak at 4.69 eV, where its cross-section for each volume is 161 μm² per μm³ and ε is −3.5 + 2.9i for the polarisation that absorbs most. The sphere's plasmon needs ε₁ near −3.5 and a small ε₂.", "From 1.30 eV to 1.99 eV, ε₁ is negative for one polarisation and positive for another, and that is the widest of several such stretches. But to count as hyperbolic it has to be larger in size than ε₂ in both, and no such range is 0.05 eV wide. Within that stretch it comes nearest at 1.80 eV, where ε is −20 + 54i across c and 21 + 59i along c.", "The remaining notes are on the crystal's structure and ground state.", "The ground state's bands, in r²SCAN+rVV10, touch or overlap only slightly, and that functional can close a real gap."]}, "run_times": {"this_property": ["r²SCAN+rVV10 single point with independent-particle optics (2 atoms, 448 k-points, 34 bands, k·p interpolation between the k-points): 23 s on 4 vCPUs (AMD EPYC)."]}}